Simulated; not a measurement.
{"series": "the O vacancy in a stack of SiO₂ on the polar faces of GaN, by its depth at interface 1, the Ga face, (0001), of GaN under SiO₂", "what_changes": "its depth, and with it the local bonds and strain, and the potential of any built-in field, which in a glass is an accident of this small cell", "about": "These values are gathered from the members' own records, and the series may have further members that aren't given here. A pair of members is compared in the methods that have both. The methods disagree on it if two put it in opposite orders, each by more than any stated margin, and it's otherwise too close to tell if one is within that margin. Signs are counted likewise. A percentage is null where the mean size is within the margin. Agreement between methods doesn't show that they're right.", "quantities": [{"quantity": "the level +2/+1, in eV over the valence edge of GaN", "methods_and_checks": ["Plane-wave PAW DFT, with waves that fade out about a cutoff of 510 eV and end at 561, the one k-point (¼, ¼, ¼) and 0.01 eV of Gaussian smearing. The meta-GGA r²SCAN and the screened hybrid HSE06 each relaxed all the atoms, at a fixed lattice. Each cell is a periodic stack of 200 to 350 atoms or so, and a charge's images are corrected for in a model of layered dielectrics. Each charge has the lowest form that a search found near that site with the charge kept at the defect. Where a level lies outside the stack's gap, one of its charges is only metastable, and may lie several eV over a form that gives its carrier to the bands. A layer's band edges are calculated apart, in the same functional on a k-mesh, and lined up by the potential at its inner atoms. They are the bulk material's, and lack a thin layer's confinement, though a monolayer's are those of the lone sheet. A crystal's have r²SCAN's shift from spin–orbit coupling, which nothing else has, and a glass's lie in the tails of its bands. Against 10 measured levels of dangling bonds at Si and SiC under SiO₂, HSE06 was 0.58 eV off on average (28% of the gap). That failed our check, as it did no better between like cases than predicting no change. On Si its +1/0 levels were on average 0.31 eV too low (28%), and its 0/−1 levels 0.13 eV too high (12%). On SiC those of a C adatom over a second-layer C, which may not be the measured centre, were 2.01 eV too high (62%). On the hollow site, which was tried afterwards, its +1/0 level was 0.43 eV too low (13%), and its 0/−1 level 0.92 eV too high (28%). Against 46 measured levels of main-group defects in bulk crystals, placed in the middle of such stacks' channels, HSE06 gave a value for 43, and was 0.13 eV off on average (7% of the gap). That missed our marks, but beat predicting no change between like cases. Against 24 measured levels of transition metals placed likewise, HSE06 was 0.18 eV off on average (13% of the gap). That passed our check. Against 9 measured levels in insulators, which are less surely assigned, HSE06 gave a value for 7, and was 0.54 eV off on average (8% of the insulator's calculated gap), mostly too low. That missed our marks, but beat predicting no change between like cases. Against 36 measured valence offsets at insulators, HSE06 was 0.73 eV off on average (36% of their size), mostly too low. That missed our marks, but beat predicting no change between like cases. HSE06's isotropic hyperfine couplings were a median of 22% from 9 measured ones. That missed our marks, but beat predicting no change between like cases."], "members": [{"member": "0.7 Å into the amorphous SiO₂ from interface 1, the Ga face, (0001), of GaN under SiO₂ (at O153, which was bonded to two Ga and one Si)", "note": "In HSE06 these two charges are never the lowest together. In HSE06 these atoms have left their sites in the clean stack, by up to 2.9 Å: in charge −2, O243. The energies and levels of such a charge include that rearrangement.", "HSE06": 2.02, "HISS": 2.51, "TASK": 1.56, "r²SCAN": 1.37}, {"member": "1.2 Å into the amorphous SiO₂ from interface 1, the Ga face, (0001), of GaN under SiO₂ (at O241, which was bonded to one Ga and one Si)", "note": "In HSE06 these two charges are never the lowest together.", "HSE06": 2.62, "HISS": 3.07, "TASK": 1.99, "r²SCAN": 1.93}, {"member": "2.5 Å into the amorphous SiO₂ from interface 1, the Ga face, (0001), of GaN under SiO₂ (at O263, which was bonded to two Si)", "note": "In HSE06 these two charges are never the lowest together. In HSE06's charge +2 one of the stack's own H atoms has left its bond (Ga141–H155), which makes another defect. Its energy and levels include that reaction."}, {"member": "3.6 Å into the amorphous SiO₂ from interface 1, the Ga face, (0001), of GaN under SiO₂ (at O233, which was bonded to two Si)", "note": "In HSE06 these two charges are never the lowest together. In r²SCAN charge +2 lies 1.38 eV lower, by its relaxation alone, once the defect has moved to a site nearby, which isn't counted here. In r²SCAN charge +1 lies 1.07 eV lower, by its relaxation alone, once the defect has moved to a site nearby, which isn't counted here. A cell of twice the area moves HSE06's energy of charge +2 by +0.20 eV, so the values aren't converged to better than that.", "HSE06": 2.59, "HISS": 3.02, "TASK": 2.39, "r²SCAN": 1.92}, {"member": "4.4 Å into the amorphous SiO₂ from interface 1, the Ga face, (0001), of GaN under SiO₂ (at O235, which was bonded to two Si)", "note": "In HSE06 these two charges are never the lowest together. In HSE06's charge +2 every held start rebonded, so that the defect left the site at which it was made, or spread into the glass. A level to a charge that stayed includes that rearrangement, which needn't be undone when the carrier returns. In r²SCAN charge +1 lies 0.78 eV lower, by its relaxation alone, once the defect has moved to a site nearby, which isn't counted here. In a cell of twice the area, charge +2 relaxed to other bonds, which is part of its change there.", "HSE06": 5.49, "HISS": 5.99, "TASK": 5.67, "r²SCAN": 4.85}, {"member": "5.8 Å into the amorphous SiO₂ from interface 1, the Ga face, (0001), of GaN under SiO₂ (at O218, which was bonded to two Si)", "note": "In HSE06 these two charges are never the lowest together. In HSE06's charge +1 the stack has rebonded well beyond the defect, and an atom over 5 Å away has moved by over 1 Å. Its energy and levels include that rearrangement. A cell of twice the area moves HSE06's energy of charge +2 by -0.82 eV and +1 by +0.34 eV, so the values aren't converged to better than that. In a cell of twice the area, charge +2 and +1 relaxed to other bonds, which is part of its change there.", "HSE06": 2.76, "HISS": 3.33, "TASK": 2.43, "r²SCAN": 2.1}]}, {"quantity": "the level +2/0, in eV over the valence edge of GaN", "methods_and_checks": ["Plane-wave PAW DFT, with waves that fade out about a cutoff of 510 eV and end at 561, the one k-point (¼, ¼, ¼) and 0.01 eV of Gaussian smearing. The meta-GGA r²SCAN and the screened hybrid HSE06 each relaxed all the atoms, at a fixed lattice. Each cell is a periodic stack of 200 to 350 atoms or so, and a charge's images are corrected for in a model of layered dielectrics. Each charge has the lowest form that a search found near that site with the charge kept at the defect. Where a level lies outside the stack's gap, one of its charges is only metastable, and may lie several eV over a form that gives its carrier to the bands. A layer's band edges are calculated apart, in the same functional on a k-mesh, and lined up by the potential at its inner atoms. They are the bulk material's, and lack a thin layer's confinement, though a monolayer's are those of the lone sheet. A crystal's have r²SCAN's shift from spin–orbit coupling, which nothing else has, and a glass's lie in the tails of its bands. Against 10 measured levels of dangling bonds at Si and SiC under SiO₂, HSE06 was 0.58 eV off on average (28% of the gap). That failed our check, as it did no better between like cases than predicting no change. On Si its +1/0 levels were on average 0.31 eV too low (28%), and its 0/−1 levels 0.13 eV too high (12%). On SiC those of a C adatom over a second-layer C, which may not be the measured centre, were 2.01 eV too high (62%). On the hollow site, which was tried afterwards, its +1/0 level was 0.43 eV too low (13%), and its 0/−1 level 0.92 eV too high (28%). Against 46 measured levels of main-group defects in bulk crystals, placed in the middle of such stacks' channels, HSE06 gave a value for 43, and was 0.13 eV off on average (7% of the gap). That missed our marks, but beat predicting no change between like cases. Against 24 measured levels of transition metals placed likewise, HSE06 was 0.18 eV off on average (13% of the gap). That passed our check. Against 9 measured levels in insulators, which are less surely assigned, HSE06 gave a value for 7, and was 0.54 eV off on average (8% of the insulator's calculated gap), mostly too low. That missed our marks, but beat predicting no change between like cases. Against 36 measured valence offsets at insulators, HSE06 was 0.73 eV off on average (36% of their size), mostly too low. That missed our marks, but beat predicting no change between like cases. HSE06's isotropic hyperfine couplings were a median of 22% from 9 measured ones. That missed our marks, but beat predicting no change between like cases."], "members": [{"member": "0.7 Å into the amorphous SiO₂ from interface 1, the Ga face, (0001), of GaN under SiO₂ (at O153, which was bonded to two Ga and one Si)", "note": "In HSE06 these atoms have left their sites in the clean stack, by up to 2.9 Å: in charge −2, O243. The energies and levels of such a charge include that rearrangement.", "HSE06": 1.76, "HISS": 2.23, "TASK": 1.3, "r²SCAN": 1.18}, {"member": "1.2 Å into the amorphous SiO₂ from interface 1, the Ga face, (0001), of GaN under SiO₂ (at O241, which was bonded to one Ga and one Si)", "HSE06": 2.33, "HISS": 2.9, "TASK": 1.72, "r²SCAN": 1.67}, {"member": "2.5 Å into the amorphous SiO₂ from interface 1, the Ga face, (0001), of GaN under SiO₂ (at O263, which was bonded to two Si)", "note": "In HSE06's charge +2 one of the stack's own H atoms has left its bond (Ga141–H155), which makes another defect. Its energy and levels include that reaction.", "HSE06": 1.67, "HISS": 2.12, "TASK": 1.27, "r²SCAN": 1.08}, {"member": "3.6 Å into the amorphous SiO₂ from interface 1, the Ga face, (0001), of GaN under SiO₂ (at O233, which was bonded to two Si)", "note": "In r²SCAN charge +2 lies 1.38 eV lower, by its relaxation alone, once the defect has moved to a site nearby, which isn't counted here. In r²SCAN charge +1 lies 1.07 eV lower, by its relaxation alone, once the defect has moved to a site nearby, which isn't counted here. A cell of twice the area moves HSE06's energy of charge +2 by +0.20 eV, so the values aren't converged to better than that.", "HSE06": 2.37, "HISS": 2.97, "TASK": 1.99, "r²SCAN": 1.74}, {"member": "4.4 Å into the amorphous SiO₂ from interface 1, the Ga face, (0001), of GaN under SiO₂ (at O235, which was bonded to two Si)", "note": "In HSE06's charge +2 every held start rebonded, so that the defect left the site at which it was made, or spread into the glass. A level to a charge that stayed includes that rearrangement, which needn't be undone when the carrier returns. In r²SCAN charge +1 lies 0.78 eV lower, by its relaxation alone, once the defect has moved to a site nearby, which isn't counted here. In a cell of twice the area, charge +2 relaxed to other bonds, which is part of its change there.", "HSE06": 3.37, "HISS": 3.87, "r²SCAN": 2.8}, {"member": "5.8 Å into the amorphous SiO₂ from interface 1, the Ga face, (0001), of GaN under SiO₂ (at O218, which was bonded to two Si)", "note": "In HSE06's charge +1 the stack has rebonded well beyond the defect, and an atom over 5 Å away has moved by over 1 Å. Its energy and levels include that rearrangement. A cell of twice the area moves HSE06's energy of charge +2 by -0.82 eV and +1 by +0.34 eV, so the values aren't converged to better than that. In a cell of twice the area, charge +2 and +1 relaxed to other bonds, which is part of its change there.", "HSE06": 2.01, "HISS": 2.43, "TASK": 1.76, "r²SCAN": 1.45}]}, {"quantity": "the level +1/0, in eV over the valence edge of GaN", "methods_and_checks": ["Plane-wave PAW DFT, with waves that fade out about a cutoff of 510 eV and end at 561, the one k-point (¼, ¼, ¼) and 0.01 eV of Gaussian smearing. The meta-GGA r²SCAN and the screened hybrid HSE06 each relaxed all the atoms, at a fixed lattice. Each cell is a periodic stack of 200 to 350 atoms or so, and a charge's images are corrected for in a model of layered dielectrics. Each charge has the lowest form that a search found near that site with the charge kept at the defect. Where a level lies outside the stack's gap, one of its charges is only metastable, and may lie several eV over a form that gives its carrier to the bands. A layer's band edges are calculated apart, in the same functional on a k-mesh, and lined up by the potential at its inner atoms. They are the bulk material's, and lack a thin layer's confinement, though a monolayer's are those of the lone sheet. A crystal's have r²SCAN's shift from spin–orbit coupling, which nothing else has, and a glass's lie in the tails of its bands. Against 10 measured levels of dangling bonds at Si and SiC under SiO₂, HSE06 was 0.58 eV off on average (28% of the gap). That failed our check, as it did no better between like cases than predicting no change. On Si its +1/0 levels were on average 0.31 eV too low (28%), and its 0/−1 levels 0.13 eV too high (12%). On SiC those of a C adatom over a second-layer C, which may not be the measured centre, were 2.01 eV too high (62%). On the hollow site, which was tried afterwards, its +1/0 level was 0.43 eV too low (13%), and its 0/−1 level 0.92 eV too high (28%). Against 46 measured levels of main-group defects in bulk crystals, placed in the middle of such stacks' channels, HSE06 gave a value for 43, and was 0.13 eV off on average (7% of the gap). That missed our marks, but beat predicting no change between like cases. Against 24 measured levels of transition metals placed likewise, HSE06 was 0.18 eV off on average (13% of the gap). That passed our check. Against 9 measured levels in insulators, which are less surely assigned, HSE06 gave a value for 7, and was 0.54 eV off on average (8% of the insulator's calculated gap), mostly too low. That missed our marks, but beat predicting no change between like cases. Against 36 measured valence offsets at insulators, HSE06 was 0.73 eV off on average (36% of their size), mostly too low. That missed our marks, but beat predicting no change between like cases. HSE06's isotropic hyperfine couplings were a median of 22% from 9 measured ones. That missed our marks, but beat predicting no change between like cases."], "members": [{"member": "0.7 Å into the amorphous SiO₂ from interface 1, the Ga face, (0001), of GaN under SiO₂ (at O153, which was bonded to two Ga and one Si)", "note": "In HSE06 these two charges are never the lowest together. In HSE06 these atoms have left their sites in the clean stack, by up to 2.9 Å: in charge −2, O243. The energies and levels of such a charge include that rearrangement.", "HSE06": 1.5, "HISS": 1.96, "TASK": 1.03, "r²SCAN": 0.98}, {"member": "1.2 Å into the amorphous SiO₂ from interface 1, the Ga face, (0001), of GaN under SiO₂ (at O241, which was bonded to one Ga and one Si)", "note": "In HSE06 these two charges are never the lowest together.", "HISS": 2.73, "TASK": 1.45, "r²SCAN": 1.41}, {"member": "2.5 Å into the amorphous SiO₂ from interface 1, the Ga face, (0001), of GaN under SiO₂ (at O263, which was bonded to two Si)", "note": "In HSE06 these two charges are never the lowest together. In HSE06's charge +2 one of the stack's own H atoms has left its bond (Ga141–H155), which makes another defect. Its energy and levels include that reaction.", "HSE06": 0.82, "HISS": 1.3, "TASK": 0.5, "r²SCAN": 0.35}, {"member": "3.6 Å into the amorphous SiO₂ from interface 1, the Ga face, (0001), of GaN under SiO₂ (at O233, which was bonded to two Si)", "note": "In HSE06 these two charges are never the lowest together. In r²SCAN charge +2 lies 1.38 eV lower, by its relaxation alone, once the defect has moved to a site nearby, which isn't counted here. In r²SCAN charge +1 lies 1.07 eV lower, by its relaxation alone, once the defect has moved to a site nearby, which isn't counted here. A cell of twice the area moves HSE06's energy of charge +2 by +0.20 eV, so the values aren't converged to better than that.", "HSE06": 2.16, "HISS": 2.92, "TASK": 1.59, "r²SCAN": 1.57}, {"member": "4.4 Å into the amorphous SiO₂ from interface 1, the Ga face, (0001), of GaN under SiO₂ (at O235, which was bonded to two Si)", "note": "In HSE06 these two charges are never the lowest together. In HSE06's charge +2 every held start rebonded, so that the defect left the site at which it was made, or spread into the glass. A level to a charge that stayed includes that rearrangement, which needn't be undone when the carrier returns. In r²SCAN charge +1 lies 0.78 eV lower, by its relaxation alone, once the defect has moved to a site nearby, which isn't counted here. In a cell of twice the area, charge +2 relaxed to other bonds, which is part of its change there.", "HSE06": 1.25, "HISS": 1.76, "TASK": 0.76, "r²SCAN": 0.76}, {"member": "5.8 Å into the amorphous SiO₂ from interface 1, the Ga face, (0001), of GaN under SiO₂ (at O218, which was bonded to two Si)", "note": "In HSE06 these two charges are never the lowest together. In HSE06's charge +1 the stack has rebonded well beyond the defect, and an atom over 5 Å away has moved by over 1 Å. Its energy and levels include that rearrangement. A cell of twice the area moves HSE06's energy of charge +2 by -0.82 eV and +1 by +0.34 eV, so the values aren't converged to better than that. In a cell of twice the area, charge +2 and +1 relaxed to other bonds, which is part of its change there.", "HSE06": 1.26, "HISS": 1.52, "TASK": 1.1, "r²SCAN": 0.79}]}, {"quantity": "the formation energy of charge +2, in eV, with atoms exchanged with their elements and the Fermi level at the valence edge of GaN", "methods_and_checks": ["Plane-wave PAW DFT, with waves that fade out about a cutoff of 510 eV and end at 561, the one k-point (¼, ¼, ¼) and 0.01 eV of Gaussian smearing. The meta-GGA r²SCAN and the screened hybrid HSE06 each relaxed all the atoms, at a fixed lattice. Each cell is a periodic stack of 200 to 350 atoms or so, and a charge's images are corrected for in a model of layered dielectrics. Each charge has the lowest form that a search found near that site with the charge kept at the defect. Where a level lies outside the stack's gap, one of its charges is only metastable, and may lie several eV over a form that gives its carrier to the bands. A layer's band edges are calculated apart, in the same functional on a k-mesh, and lined up by the potential at its inner atoms. They are the bulk material's, and lack a thin layer's confinement, though a monolayer's are those of the lone sheet. A crystal's have r²SCAN's shift from spin–orbit coupling, which nothing else has, and a glass's lie in the tails of its bands. Against 10 measured levels of dangling bonds at Si and SiC under SiO₂, HSE06 was 0.58 eV off on average (28% of the gap). That failed our check, as it did no better between like cases than predicting no change. On Si its +1/0 levels were on average 0.31 eV too low (28%), and its 0/−1 levels 0.13 eV too high (12%). On SiC those of a C adatom over a second-layer C, which may not be the measured centre, were 2.01 eV too high (62%). On the hollow site, which was tried afterwards, its +1/0 level was 0.43 eV too low (13%), and its 0/−1 level 0.92 eV too high (28%). Against 46 measured levels of main-group defects in bulk crystals, placed in the middle of such stacks' channels, HSE06 gave a value for 43, and was 0.13 eV off on average (7% of the gap). That missed our marks, but beat predicting no change between like cases. Against 24 measured levels of transition metals placed likewise, HSE06 was 0.18 eV off on average (13% of the gap). That passed our check. Against 9 measured levels in insulators, which are less surely assigned, HSE06 gave a value for 7, and was 0.54 eV off on average (8% of the insulator's calculated gap), mostly too low. That missed our marks, but beat predicting no change between like cases. Against 36 measured valence offsets at insulators, HSE06 was 0.73 eV off on average (36% of their size), mostly too low. That missed our marks, but beat predicting no change between like cases. HSE06's isotropic hyperfine couplings were a median of 22% from 9 measured ones. That missed our marks, but beat predicting no change between like cases."], "members": [{"member": "0.7 Å into the amorphous SiO₂ from interface 1, the Ga face, (0001), of GaN under SiO₂ (at O153, which was bonded to two Ga and one Si)", "note": "In HSE06 these atoms have left their sites in the clean stack, by up to 2.9 Å: in charge −2, O243. The energies and levels of such a charge include that rearrangement.", "HSE06": 1.09, "HISS": 0.47, "r²SCAN": 2.42}, {"member": "1.2 Å into the amorphous SiO₂ from interface 1, the Ga face, (0001), of GaN under SiO₂ (at O241, which was bonded to one Ga and one Si)", "HSE06": 0.39, "HISS": -0.31, "r²SCAN": 1.84}, {"member": "2.5 Å into the amorphous SiO₂ from interface 1, the Ga face, (0001), of GaN under SiO₂ (at O263, which was bonded to two Si)", "note": "In HSE06's charge +2 one of the stack's own H atoms has left its bond (Ga141–H155), which makes another defect. Its energy and levels include that reaction."}, {"member": "3.6 Å into the amorphous SiO₂ from interface 1, the Ga face, (0001), of GaN under SiO₂ (at O233, which was bonded to two Si)", "note": "In r²SCAN charge +2 lies 1.38 eV lower, by its relaxation alone, once the defect has moved to a site nearby, which isn't counted here. In r²SCAN charge +1 lies 1.07 eV lower, by its relaxation alone, once the defect has moved to a site nearby, which isn't counted here. A cell of twice the area moves HSE06's energy of charge +2 by +0.20 eV, so the values aren't converged to better than that.", "HSE06": 1.26, "HISS": 0.56, "r²SCAN": 2.69}, {"member": "4.4 Å into the amorphous SiO₂ from interface 1, the Ga face, (0001), of GaN under SiO₂ (at O235, which was bonded to two Si)", "note": "In HSE06's charge +2 every held start rebonded, so that the defect left the site at which it was made, or spread into the glass. A level to a charge that stayed includes that rearrangement, which needn't be undone when the carrier returns. In r²SCAN charge +1 lies 0.78 eV lower, by its relaxation alone, once the defect has moved to a site nearby, which isn't counted here. In a cell of twice the area, charge +2 relaxed to other bonds, which is part of its change there.", "HSE06": -1.07, "HISS": -1.67, "r²SCAN": 0.25}, {"member": "5.8 Å into the amorphous SiO₂ from interface 1, the Ga face, (0001), of GaN under SiO₂ (at O218, which was bonded to two Si)", "note": "In HSE06's charge +1 the stack has rebonded well beyond the defect, and an atom over 5 Å away has moved by over 1 Å. Its energy and levels include that rearrangement. A cell of twice the area moves HSE06's energy of charge +2 by -0.82 eV and +1 by +0.34 eV, so the values aren't converged to better than that. In a cell of twice the area, charge +2 and +1 relaxed to other bonds, which is part of its change there.", "HSE06": 1.92, "HISS": 1.61, "r²SCAN": 3.19}]}, {"quantity": "the formation energy of charge +1, in eV, with atoms exchanged with their elements and the Fermi level at the valence edge of GaN", "methods_and_checks": ["Plane-wave PAW DFT, with waves that fade out about a cutoff of 510 eV and end at 561, the one k-point (¼, ¼, ¼) and 0.01 eV of Gaussian smearing. The meta-GGA r²SCAN and the screened hybrid HSE06 each relaxed all the atoms, at a fixed lattice. Each cell is a periodic stack of 200 to 350 atoms or so, and a charge's images are corrected for in a model of layered dielectrics. Each charge has the lowest form that a search found near that site with the charge kept at the defect. Where a level lies outside the stack's gap, one of its charges is only metastable, and may lie several eV over a form that gives its carrier to the bands. A layer's band edges are calculated apart, in the same functional on a k-mesh, and lined up by the potential at its inner atoms. They are the bulk material's, and lack a thin layer's confinement, though a monolayer's are those of the lone sheet. A crystal's have r²SCAN's shift from spin–orbit coupling, which nothing else has, and a glass's lie in the tails of its bands. Against 10 measured levels of dangling bonds at Si and SiC under SiO₂, HSE06 was 0.58 eV off on average (28% of the gap). That failed our check, as it did no better between like cases than predicting no change. On Si its +1/0 levels were on average 0.31 eV too low (28%), and its 0/−1 levels 0.13 eV too high (12%). On SiC those of a C adatom over a second-layer C, which may not be the measured centre, were 2.01 eV too high (62%). On the hollow site, which was tried afterwards, its +1/0 level was 0.43 eV too low (13%), and its 0/−1 level 0.92 eV too high (28%). Against 46 measured levels of main-group defects in bulk crystals, placed in the middle of such stacks' channels, HSE06 gave a value for 43, and was 0.13 eV off on average (7% of the gap). That missed our marks, but beat predicting no change between like cases. Against 24 measured levels of transition metals placed likewise, HSE06 was 0.18 eV off on average (13% of the gap). That passed our check. Against 9 measured levels in insulators, which are less surely assigned, HSE06 gave a value for 7, and was 0.54 eV off on average (8% of the insulator's calculated gap), mostly too low. That missed our marks, but beat predicting no change between like cases. Against 36 measured valence offsets at insulators, HSE06 was 0.73 eV off on average (36% of their size), mostly too low. That missed our marks, but beat predicting no change between like cases. HSE06's isotropic hyperfine couplings were a median of 22% from 9 measured ones. That missed our marks, but beat predicting no change between like cases."], "members": [{"member": "0.7 Å into the amorphous SiO₂ from interface 1, the Ga face, (0001), of GaN under SiO₂ (at O153, which was bonded to two Ga and one Si)", "note": "In HSE06 these atoms have left their sites in the clean stack, by up to 2.9 Å: in charge −2, O243. The energies and levels of such a charge include that rearrangement.", "HSE06": 3.11, "HISS": 2.98, "r²SCAN": 3.8}, {"member": "1.2 Å into the amorphous SiO₂ from interface 1, the Ga face, (0001), of GaN under SiO₂ (at O241, which was bonded to one Ga and one Si)", "HSE06": 3.0, "HISS": 2.76, "r²SCAN": 3.77}, {"member": "2.5 Å into the amorphous SiO₂ from interface 1, the Ga face, (0001), of GaN under SiO₂ (at O263, which was bonded to two Si)", "note": "In HSE06's charge +2 one of the stack's own H atoms has left its bond (Ga141–H155), which makes another defect. Its energy and levels include that reaction.", "HSE06": 4.35, "HISS": 4.29, "r²SCAN": 5.02}, {"member": "3.6 Å into the amorphous SiO₂ from interface 1, the Ga face, (0001), of GaN under SiO₂ (at O233, which was bonded to two Si)", "note": "In r²SCAN charge +2 lies 1.38 eV lower, by its relaxation alone, once the defect has moved to a site nearby, which isn't counted here. In r²SCAN charge +1 lies 1.07 eV lower, by its relaxation alone, once the defect has moved to a site nearby, which isn't counted here. A cell of twice the area moves HSE06's energy of charge +2 by +0.20 eV, so the values aren't converged to better than that.", "HSE06": 3.85, "HISS": 3.59, "r²SCAN": 4.61}, {"member": "4.4 Å into the amorphous SiO₂ from interface 1, the Ga face, (0001), of GaN under SiO₂ (at O235, which was bonded to two Si)", "note": "In HSE06's charge +2 every held start rebonded, so that the defect left the site at which it was made, or spread into the glass. A level to a charge that stayed includes that rearrangement, which needn't be undone when the carrier returns. In r²SCAN charge +1 lies 0.78 eV lower, by its relaxation alone, once the defect has moved to a site nearby, which isn't counted here. In a cell of twice the area, charge +2 relaxed to other bonds, which is part of its change there.", "HSE06": 4.42, "HISS": 4.32, "r²SCAN": 5.1}, {"member": "5.8 Å into the amorphous SiO₂ from interface 1, the Ga face, (0001), of GaN under SiO₂ (at O218, which was bonded to two Si)", "note": "In HSE06's charge +1 the stack has rebonded well beyond the defect, and an atom over 5 Å away has moved by over 1 Å. Its energy and levels include that rearrangement. A cell of twice the area moves HSE06's energy of charge +2 by -0.82 eV and +1 by +0.34 eV, so the values aren't converged to better than that. In a cell of twice the area, charge +2 and +1 relaxed to other bonds, which is part of its change there.", "HSE06": 4.68, "HISS": 4.94, "r²SCAN": 5.29}], "agreement": {"margin": 0.05, "all methods": {"on_each_member's_sign": {"agree": 6, "disagree": 0}, "on_each_pair's_order": {"agree": 13, "disagree": 0, "too_close_to_tell": 2}}, "HISS against HSE06": {"on_each_member's_sign": {"agree": 6, "disagree": 0}, "on_each_pair's_order": {"agree": 14, "disagree": 0, "too_close_to_tell": 1}, "mean_difference": -0.0883, "mean_absolute_difference_as_percent_of_the_mean_size": 4.5, "mean_absolute_difference_in_changes_between_members_as_percent_of_their_mean_size": 24.7}, "r²SCAN against HSE06": {"on_each_member's_sign": {"agree": 6, "disagree": 0}, "on_each_pair's_order": {"agree": 14, "disagree": 0, "too_close_to_tell": 1}, "mean_difference": 0.697, "mean_absolute_difference_as_percent_of_the_mean_size": 17.9, "mean_absolute_difference_in_changes_between_members_as_percent_of_their_mean_size": 8.4}}}, {"quantity": "the formation energy of charge 0, in eV, with atoms exchanged with their elements", "methods_and_checks": ["Plane-wave PAW DFT, with waves that fade out about a cutoff of 510 eV and end at 561, the one k-point (¼, ¼, ¼) and 0.01 eV of Gaussian smearing. The meta-GGA r²SCAN and the screened hybrid HSE06 each relaxed all the atoms, at a fixed lattice. Each cell is a periodic stack of 200 to 350 atoms or so, and a charge's images are corrected for in a model of layered dielectrics. Each charge has the lowest form that a search found near that site with the charge kept at the defect. Where a level lies outside the stack's gap, one of its charges is only metastable, and may lie several eV over a form that gives its carrier to the bands. A layer's band edges are calculated apart, in the same functional on a k-mesh, and lined up by the potential at its inner atoms. They are the bulk material's, and lack a thin layer's confinement, though a monolayer's are those of the lone sheet. A crystal's have r²SCAN's shift from spin–orbit coupling, which nothing else has, and a glass's lie in the tails of its bands. Against 10 measured levels of dangling bonds at Si and SiC under SiO₂, HSE06 was 0.58 eV off on average (28% of the gap). That failed our check, as it did no better between like cases than predicting no change. On Si its +1/0 levels were on average 0.31 eV too low (28%), and its 0/−1 levels 0.13 eV too high (12%). On SiC those of a C adatom over a second-layer C, which may not be the measured centre, were 2.01 eV too high (62%). On the hollow site, which was tried afterwards, its +1/0 level was 0.43 eV too low (13%), and its 0/−1 level 0.92 eV too high (28%). Against 46 measured levels of main-group defects in bulk crystals, placed in the middle of such stacks' channels, HSE06 gave a value for 43, and was 0.13 eV off on average (7% of the gap). That missed our marks, but beat predicting no change between like cases. Against 24 measured levels of transition metals placed likewise, HSE06 was 0.18 eV off on average (13% of the gap). That passed our check. Against 9 measured levels in insulators, which are less surely assigned, HSE06 gave a value for 7, and was 0.54 eV off on average (8% of the insulator's calculated gap), mostly too low. That missed our marks, but beat predicting no change between like cases. Against 36 measured valence offsets at insulators, HSE06 was 0.73 eV off on average (36% of their size), mostly too low. That missed our marks, but beat predicting no change between like cases. HSE06's isotropic hyperfine couplings were a median of 22% from 9 measured ones. That missed our marks, but beat predicting no change between like cases."], "members": [{"member": "0.7 Å into the amorphous SiO₂ from interface 1, the Ga face, (0001), of GaN under SiO₂ (at O153, which was bonded to two Ga and one Si)", "note": "In HSE06 these atoms have left their sites in the clean stack, by up to 2.9 Å: in charge −2, O243. The energies and levels of such a charge include that rearrangement.", "HSE06": 4.61, "HISS": 4.93, "r²SCAN": 4.78}, {"member": "1.2 Å into the amorphous SiO₂ from interface 1, the Ga face, (0001), of GaN under SiO₂ (at O241, which was bonded to one Ga and one Si)", "HSE06": 5.04, "HISS": 5.48, "r²SCAN": 5.18}, {"member": "2.5 Å into the amorphous SiO₂ from interface 1, the Ga face, (0001), of GaN under SiO₂ (at O263, which was bonded to two Si)", "note": "In HSE06's charge +2 one of the stack's own H atoms has left its bond (Ga141–H155), which makes another defect. Its energy and levels include that reaction.", "HSE06": 5.18, "HISS": 5.59, "r²SCAN": 5.37}, {"member": "3.6 Å into the amorphous SiO₂ from interface 1, the Ga face, (0001), of GaN under SiO₂ (at O233, which was bonded to two Si)", "note": "In r²SCAN charge +2 lies 1.38 eV lower, by its relaxation alone, once the defect has moved to a site nearby, which isn't counted here. In r²SCAN charge +1 lies 1.07 eV lower, by its relaxation alone, once the defect has moved to a site nearby, which isn't counted here. A cell of twice the area moves HSE06's energy of charge +2 by +0.20 eV, so the values aren't converged to better than that.", "HSE06": 6.01, "HISS": 6.51, "r²SCAN": 6.18}, {"member": "4.4 Å into the amorphous SiO₂ from interface 1, the Ga face, (0001), of GaN under SiO₂ (at O235, which was bonded to two Si)", "note": "In HSE06's charge +2 every held start rebonded, so that the defect left the site at which it was made, or spread into the glass. A level to a charge that stayed includes that rearrangement, which needn't be undone when the carrier returns. In r²SCAN charge +1 lies 0.78 eV lower, by its relaxation alone, once the defect has moved to a site nearby, which isn't counted here. In a cell of twice the area, charge +2 relaxed to other bonds, which is part of its change there.", "HSE06": 5.66, "HISS": 6.08, "r²SCAN": 5.85}, {"member": "5.8 Å into the amorphous SiO₂ from interface 1, the Ga face, (0001), of GaN under SiO₂ (at O218, which was bonded to two Si)", "note": "In HSE06's charge +1 the stack has rebonded well beyond the defect, and an atom over 5 Å away has moved by over 1 Å. Its energy and levels include that rearrangement. A cell of twice the area moves HSE06's energy of charge +2 by -0.82 eV and +1 by +0.34 eV, so the values aren't converged to better than that. In a cell of twice the area, charge +2 and +1 relaxed to other bonds, which is part of its change there.", "HSE06": 5.94, "HISS": 6.46, "r²SCAN": 6.08}], "agreement": {"margin": 0.05, "all methods": {"on_each_member's_sign": {"agree": 6, "disagree": 0}, "on_each_pair's_order": {"agree": 14, "disagree": 0, "too_close_to_tell": 1}}, "HISS against HSE06": {"on_each_member's_sign": {"agree": 6, "disagree": 0}, "on_each_pair's_order": {"agree": 14, "disagree": 0, "too_close_to_tell": 1}, "mean_difference": 0.435, "mean_absolute_difference_as_percent_of_the_mean_size": 8.0, "mean_absolute_difference_in_changes_between_members_as_percent_of_their_mean_size": 12.7}, "r²SCAN against HSE06": {"on_each_member's_sign": {"agree": 6, "disagree": 0}, "on_each_pair's_order": {"agree": 15, "disagree": 0}, "mean_difference": 0.167, "mean_absolute_difference_as_percent_of_the_mean_size": 3.1, "mean_absolute_difference_in_changes_between_members_as_percent_of_their_mean_size": 3.9}}}]}